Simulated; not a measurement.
{"formula": "Y3Ga3Ge2", "space_group": "Cmcm", "property": "relaxed structure and formation energy", "method": {"name": "r²SCAN", "program": "dft", "known_error": "On alloys and other crystals with few anions or none in our tests, it missed measured formation enthalpies by 0.05 eV per atom and volumes by 1.5% on average. Its competing phases and elements may have used any of our builds. Put on one zero, their energies agreed within 0.13 meV per atom in nine of ten, but about one magnetic run in fifty ended in another state."}, "notes": ["A learned potential took the relaxation's first steps, and DFT finished it. No distortion of lower symmetry was looked for, except any that an order of spins or orbitals brings, so the crystal may be unstable against one.", "The hull is built from a list of measured and predicted phases of these elements, in the same method. Most of those were relaxed by a learned potential and then loosely by DFT, which in a few left the potential's cell as it was.", "In our tests the cohesive energies of 22 transition metals missed by 0.4 eV per atom on average, and a compound carries its elements' errors in proportion.", "The states at the Fermi level are averaged over about 0.1 eV.", "A label such as Y1 counts that element's sites, in the structure's order.", "The formation energy is relative to hcp Y (ferromagnetic in r²SCAN, unlike the real metal; the moments lower that metal by about 40 meV per Y atom), α-Ga and diamond Ge.", "Our list of phases has no other structure of this formula, so none was compared."], "values": {"formation_energy_eV_per_atom": -0.746, "energy_above_hull_meV_per_atom": 70, "cohesive_energy_eV_per_atom": 4.33, "band_gap_eV": 0.0, "states_at_fermi_level_per_eV_per_atom": 0.4, "unenhanced_sommerfeld_coefficient_mJ_per_K2_per_mol_of_atoms": 0.94, "density_g_per_cm3": 5.99, "volume_Å3_per_atom": 21.51, "magnetic_order": "none", "dimensions_of_bonding": 3, "is_polar": false, "nearest_neighbours_Å": {"Ga–Ga": 2.35, "Ga–Ge": 2.45, "Y–Ga": 2.9, "Y–Ge": 3.0}, "neighbours": {"Y1": "5 Ga (1 at 2.90, 2 at 2.92 and 2 at 3.30 Å) and 4 Ge at 3.00 Å", "Y2": "4 Ge (2 at 3.02, 1 at 3.26 and 1 at 3.34 Å) and 7 Ga at 3.08 to 3.28 Å", "Ga1": "2 Ge at 2.62 Å (100° apart) and 7 Y (1 at 2.90, 4 at 3.21 and 2 at 3.30 Å)", "Ga2": "1 Ga at 2.35 Å, 2 Ge at 2.45 Å and 6 Y at 2.92 to 3.28 Å", "Ge": "3 Ga (2 at 2.45 and 1 at 2.62 Å) and 6 Y at 3.00 to 3.34 Å"}, "shortest_distances_of_other_pairs_Å": {"Y–Y": 3.96}, "lowest_mixture_of_other_formulas": [{"formula": "YGa2", "space_group": "P6/mmm", "share_of_atoms": 0.562, "formation_energy_eV_per_atom": -0.773, "structure_is_from": "the Materials Project"}, {"formula": "Y2Ge3", "space_group": "Fmmm", "share_of_atoms": 0.312, "formation_energy_eV_per_atom": -0.826, "structure_is_from": "our own calculations"}, {"formula": "YGe", "space_group": "Cmcm", "share_of_atoms": 0.125, "formation_energy_eV_per_atom": -0.977, "structure_is_from": "the Materials Project"}], "energy_above_that_mixture_meV_per_atom": 70}, "structure": {"cell": {"a": 4.057, "b": 11.017, "c": 15.405}, "sites": [["Y", "4c", 0, 0.0742, 0.25], ["Y", "8f", 0, 0.3585, 0.0917], ["Ga", "4c", 0, 0.811, 0.25], ["Ga", "8f", 0, 0.0641, 0.0608], ["Ge", "8f", 0, 0.3411, 0.6196]], "relaxed_in": "r²SCAN", "before_relaxation": {"source": "a calculated one from the Alexandria database", "space_group": "Cmcm", "cell": {"a": 4.079, "b": 11.065, "c": 15.493}, "sites": [["Y", "4c", 0, 0.0792, 0.25], ["Y", "8f", 0, 0.3615, 0.092], ["Ga", "4c", 0, 0.8177, 0.25], ["Ga", "8f", 0, 0.0679, 0.0595], ["Ge", "8f", 0, 0.3376, 0.6203]]}}, "notes_on_the_results": {"notes": ["No lower state came from starting with parallel or opposed spins."]}, "run_times": {"relaxation_and_ground_state": ["The learned potential PET-MAD, first guess at the structure, which DFT may not use (16 atoms): 13 s on 4 vCPUs (Intel Xeon).", "r²SCAN single point, 2 runs (16 atoms): 15 s (120 k-points, light settings) and 41 s (40 k-points, spin-polarised) on 4 vCPUs.", "r²SCAN single point, 10 runs: from 7 s (16 atoms, 180 k-points, light settings) to 42 s (32 atoms, 90 k-points, spin-polarised, light settings) on 16 vCPUs, summing to 2.5 min.", "r²SCAN relaxation (16 atoms, 120 k-points, 7 steps): 17 s on 16 vCPUs (AMD EPYC).", "r²SCAN single point with band energies (16 atoms, 180 k-points, bands at 150 k-points): 19 s on 16 vCPUs (AMD EPYC).", "Together these used 55 vCPU-minutes."]}}